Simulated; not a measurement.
{"material": "I-4 Ti₃Ge(100) on I4/mcm Fe₂B(001)", "family": "joints between two conductors", "design": {"substrate": "Fe2B", "film": "Ti3Ge", "fit": 1}, "method": "One abrupt interface between two stoichiometric slabs in vacuum, at 0 K, with the film strained to the substrate. Indices are on the axes of each space group's standard setting. Each crystal was relaxed beforehand in r²SCAN+rVV10 in VASP. The learned potential PET-MAD ranked its faces and endings, and with D3 chose the arrangement, and but for magnetic metals and some other magnets set the film's thinning and inner displacements and each slab's far face, which DFT holds as they are. r²SCAN+rVV10 in our DFT code (PAW, 480 eV, dipole correction) relaxed up to 6 Å on each side of the interface, and the same atoms of each slab alone, for up to three pairs of endings. The values are those of the pair with the highest work of separation less the cost of its two cuts, which is the potential's less what the bare slabs gain in DFT.", "check_against_measurements": {"summary": "The works were compared with published values for 30 pairs. The 6 pairs of solid elements, whose values rest on estimated surface energies, were 0.27 J/m² off (root mean square), but the 24 of a metal on a carbide, nitride or boride, mostly measured as liquid drops and then raised by 28% (the median by which the solid metals' calculated surface energies exceed their liquids' measured surface tensions), were 1.3 J/m² too high on average, and their differences hardly beat predicting none (1.15 against 1.26 J/m²). The work functions of 41 faces, nearly all of elements, were 0.31 eV off, and 0.11 eV too low on average. Works between other compounds, and the distance, are unchecked. About a fifth of the library was added after this comparison: most of its magnets, ordered alloys and semimetals, every crystal of over 24 atoms, and those with Pr, Nd or a noble gas.", "properties": {"work of separation": {"bar": "missed, with an error in a change of 1.18 J/m², against a bar of 0.45 and 1.44 for predicting no change", "least_change_taken_as_resolved": "1.45 J/m²"}, "contact potential": {"bar": "missed, with an error in a change of 0.41 eV, against a bar of 0.30 and 0.82 for predicting no change", "least_change_taken_as_resolved": "0.45 eV"}}}, "warnings": ["Nothing tests how far the two crystals would react in time, or whether this interface could be grown. Other faces, endings or oxygen contents can give very different values."], "caution": "Some of these results are doubtful; see the notes after them.", "substrate": {"formula": "Fe2B", "space_group": "I4/mcm", "lattice_lengths_A": [5.081, 5.081, 4.226], "face": "(001)", "cells_in_the_ending": 1, "outer_planes_before_relaxing": "B₂, Fe₄ at 1.1 Å, B₂ at 2.1 Å", "on_the_relaxed_bare_face": "each element's outermost atom lies at a depth of 0.0 Å for B and 0.7 Å for Fe", "bare_work_function_eV": 5.44}, "film": {"formula": "Ti3Ge", "space_group": "I-4", "lattice_lengths_A": [10.184, 10.184, 5.129], "face": "(100)", "cells_in_the_ending": 1, "outer_planes_before_relaxing": "TiGe, Ti₂ at 0.7 Å, Ti at 1.2 Å, TiGe at 1.7 Å", "on_the_relaxed_bare_face": "each element's outermost atom lies at a depth of 0.0 Å for Ge and 0.2 Å for Ti", "note": "The lattice lengths are the unstrained crystal's, and the bare levels the strained film's.", "bare_work_function_eV": 3.91}, "fit": "1 cell of Ti₃Ge(100) on 2 of Fe₂B(001), with [001] along [010], in 51.6 Å² and 120 atoms; the film is strained by −0.2% and −0.9% in the plane and +0.4% along its normal", "values": {"work_of_separation_J_per_m2": 4.42, "shortest_distance_across_A": 2.16, "contact_potential_eV": -1.54}, "standard_errors": {"work_of_separation_J_per_m2": 0.03, "contact_potential_eV": 0.19, "shortest_distance_across_A": 0.04}, "definitions": {"work_of_separation_J_per_m2": "The energy to part the interface into two relaxed slabs, with the film still strained.", "shortest_distance_across_A": "The shortest distance between an atom of the substrate and one of the film.", "contact_potential_eV": "The film's work function less the substrate's, on the bare faces that join.", "standard_errors": "Rough allowances for tied endings, a field in a slab, charge in r²SCAN's bands or a semimetal's gap on the k-mesh. They aren't statistical, and leave out the method's own error."}, "search": ["the learned potential PET-MAD, with D3's dispersion, relaxed 96 placings of 9 pairs of endings, and has a work of separation of 5.40 J/m² for this one", "Fe₂B ends, before relaxing and in one cell of its face, in B₂, Fe₄ at 1.1 Å, B₂ at 2.1 Å", "Ti₃Ge ends, before relaxing and in one cell of its face, in TiGe, Ti₂ at 0.7 Å, Ti at 1.2 Å, TiGe at 1.7 Å", "the potential has no spin, and was given Cr in place of Fe", "in the search, ferromagnetic Fe₂B kept its bulk's structure throughout"], "other_endings": ["in the same DFT with Ti₃Ge ending in Ti, TiGe at 0.5 Å, Ti at 0.7 Å, TiGe at 1.5 Å, which ranks 0.04 J/m² behind: contact potential −1.92 eV and work of separation 4.48 J/m², with a bare work function of 3.52 eV for Ti₃Ge and Ge–B nearest across (its joined cell's furthest atom, of Ge, moved 1.17 Å)", "in the same DFT with Fe₂B ending in B, Fe₄ at 1.1 Å, B₂ at 2.1 Å (the cut goes through a plane of B₂, and leaves it partly filled, with B) and Ti₃Ge ending in Ti, TiGe at 0.5 Å, Ti at 0.7 Å, TiGe at 1.5 Å, which ranks 0.75 J/m² behind: contact potential −1.75 eV and work of separation 4.15 J/m², with a bare work function of 5.28 eV for Fe₂B, a bare work function of 3.52 eV for Ti₃Ge and Ge–B nearest across (its joined cell's furthest atom, of Ti, moved 0.77 Å)", "another pair of endings ties with the first, in this ranking or in the potential's alone, so its values could have come first"], "bonding": "shortest distance across 2.16 Å (Ge–B, the film's atom first); contacts within 1.17 times their covalent radii and 0.7 Å of both atoms' shortest: Ge–B 3.9 per nm² at 2.16–2.32 Å, Ti–B 23.2 per nm² at 2.25–2.77 Å, Ge–Fe 5.8 per nm² at 2.37–2.61 Å, Ti–Fe 21.3 per nm² at 2.42–3.08 Å", "structure": {"cell_A": [[5.081, 0.0, 0.0], [0.0, 10.162, 0.0], [0.0, 0.0, 40.32]], "symbols": "Fe Fe Fe Fe B B Fe Fe Fe Fe B B Fe Fe Fe Fe B B Fe Fe Fe Fe B B Fe Fe Fe Fe B B Fe Fe Fe Fe B B Fe Fe Fe Fe B B Fe Fe Fe Fe B B Fe Fe Fe Fe B B Fe Fe Fe Fe B B Fe Fe Fe Fe B B Fe Fe Fe Fe B B Ti Ge Ti Ti Ti Ti Ge Ti Ti Ge Ti Ti Ti Ti Ge Ti Ti Ge Ti Ti Ti Ti Ge Ti Ti Ge Ti Ti Ti Ti Ge Ti Ti Ge Ti Ti Ti Ti Ge Ti Ti Ge Ti Ti Ti Ti Ge Ti", "substrate_atoms": 72, "positions_from_the_learned_potential_A": [[1.69, 0.85, 6.65], [3.39, 4.23, 6.65], [4.23, 1.69, 6.65], [0.85, 3.39, 6.65], [0.0, 0.0, 7.71], [2.54, 2.54, 7.71], [4.23, 3.39, 8.77], [0.85, 1.69, 8.77], [1.69, 4.23, 8.77], [3.39, 0.85, 8.77], [2.54, 2.54, 9.82], [0.0, 0.0, 9.82], [1.69, 0.85, 10.88], [3.39, 4.23, 10.88], [4.23, 1.69, 10.88], [0.85, 3.39, 10.88], [0.0, 5.08, 11.94], [2.54, 2.54, 11.94], [4.23, 3.39, 12.99], [0.85, 1.69, 12.99], [1.69, 4.23, 12.99], [3.39, 0.85, 12.99], [2.54, 2.54, 14.05], [0.0, 5.08, 14.05], [1.69, 0.85, 15.11], [3.39, 4.23, 15.11], [4.23, 1.69, 15.11], [0.85, 3.39, 15.11], [0.0, 5.08, 16.16], [2.54, 2.54, 16.16], [4.23, 3.39, 17.22], [0.85, 1.69, 17.22], [1.69, 4.23, 17.22], [3.39, 0.85, 17.22], [2.54, 2.54, 18.27], [0.0, 5.08, 18.27], [1.69, 5.93, 6.65], [3.39, 9.31, 6.65], [4.23, 6.77, 6.65], [0.85, 8.47, 6.65], [0.0, 5.08, 7.71], [2.54, 7.62, 7.71], [4.23, 8.47, 8.77], [0.85, 6.77, 8.77], [1.69, 9.31, 8.77], [3.39, 5.93, 8.77], [2.54, 7.62, 9.82], [0.0, 5.08, 9.82], [1.69, 5.93, 10.88], [3.39, 9.31, 10.88], [4.23, 6.77, 10.88], [0.85, 8.47, 10.88], [0.0, 10.16, 11.94], [2.54, 7.62, 11.94], [4.23, 8.47, 12.99], [0.85, 6.77, 12.99], [1.69, 9.31, 12.99], [3.39, 5.93, 12.99], [2.54, 7.62, 14.05], [0.0, 10.16, 14.05], [1.69, 5.93, 15.11], [3.39, 9.31, 15.11], [4.23, 6.77, 15.11], [0.85, 8.47, 15.11], [0.0, 10.16, 16.16], [2.54, 7.62, 16.16], [4.23, 8.47, 17.22], [0.85, 6.77, 17.22], [1.69, 9.31, 17.22], [3.39, 5.93, 17.22], [2.54, 7.62, 18.27], [0.0, 10.16, 18.27], [1.52, 9.87, 33.53], [4.12, 0.2, 33.67], [2.47, 4.1, 32.85], [0.26, 2.27, 32.6], [3.99, 8.02, 32.42], [0.22, 5.4, 31.98], [1.44, 7.74, 32.1], [2.74, 1.33, 31.7], [0.25, 10.07, 31.05], [3.9, 3.57, 30.87], [2.84, 6.05, 30.73], [1.39, 3.44, 30.27], [2.97, 9.05, 29.99], [0.09, 7.19, 29.78], [1.67, 1.01, 29.2], [4.19, 1.69, 29.11], [4.17, 4.65, 28.53], [1.66, 5.32, 28.46], [0.08, 9.32, 27.99], [3.0, 7.41, 27.75], [1.44, 2.91, 27.39], [2.85, 0.28, 26.96], [3.95, 2.78, 26.72], [0.23, 6.37, 26.62], [2.77, 5.03, 25.95], [1.42, 8.62, 25.86], [0.31, 0.96, 25.62], [3.98, 8.5, 25.19], [0.46, 4.0, 24.84], [2.62, 2.08, 24.6], [4.21, 6.11, 24.09], [1.63, 6.8, 24.02], [1.67, 9.64, 23.45], [4.23, 0.19, 23.39], [2.6, 4.31, 22.97], [0.36, 2.39, 22.61], [4.14, 7.92, 22.22], [0.36, 5.42, 21.79], [1.63, 7.75, 21.54], [2.76, 1.4, 21.68], [0.33, 10.06, 21.03], [3.82, 3.72, 20.9], [2.82, 5.91, 19.79], [1.28, 3.56, 19.79], [3.2, 9.15, 19.74], [0.25, 7.47, 19.37], [1.78, 0.92, 19.27], [4.31, 1.78, 19.42]], "relaxed_positions_A": [[1.69, 0.85, 6.65], [3.39, 4.23, 6.65], [4.23, 1.69, 6.65], [0.85, 3.39, 6.65], [0.0, 0.0, 7.71], [2.54, 2.54, 7.71], [4.23, 3.39, 8.77], [0.85, 1.69, 8.77], [1.69, 4.23, 8.77], [3.39, 0.85, 8.77], [2.54, 2.54, 9.82], [0.0, 0.0, 9.82], [1.69, 0.85, 10.88], [3.39, 4.23, 10.88], [4.23, 1.69, 10.88], [0.85, 3.39, 10.88], [0.0, 5.08, 11.94], [2.54, 2.54, 11.94], [4.23, 3.39, 12.99], [0.85, 1.69, 12.99], [1.69, 4.23, 12.99], [3.39, 0.85, 12.99], [2.54, 2.55, 14.02], [0.01, 5.09, 14.08], [1.71, 0.86, 15.1], [3.4, 4.21, 15.14], [4.22, 1.73, 15.11], [0.87, 3.38, 15.12], [0.03, 5.09, 16.01], [2.54, 2.55, 16.21], [4.25, 3.6, 17.42], [0.72, 1.7, 17.16], [1.64, 4.31, 17.29], [3.39, 0.75, 17.2], [2.52, 2.57, 17.98], [0.16, 5.25, 18.66], [1.69, 5.93, 6.65], [3.39, 9.31, 6.65], [4.23, 6.77, 6.65], [0.85, 8.47, 6.65], [0.0, 5.08, 7.71], [2.54, 7.62, 7.71], [4.23, 8.47, 8.77], [0.85, 6.77, 8.77], [1.69, 9.31, 8.77], [3.39, 5.93, 8.77], [2.54, 7.62, 9.82], [0.0, 5.08, 9.82], [1.69, 5.93, 10.88], [3.39, 9.31, 10.88], [4.23, 6.77, 10.88], [0.85, 8.47, 10.88], [0.0, 10.16, 11.94], [2.54, 7.62, 11.94], [4.23, 8.47, 12.99], [0.85, 6.77, 12.99], [1.69, 9.31, 12.99], [3.39, 5.93, 12.99], [2.54, 7.62, 13.98], [-0.01, 10.16, 14.08], [1.76, 5.93, 15.09], [3.35, 9.29, 15.1], [4.22, 6.8, 15.11], [0.88, 8.44, 15.12], [-0.01, 10.16, 16.03], [2.55, 7.61, 16.27], [4.23, 8.51, 17.18], [0.91, 6.65, 17.19], [1.57, 9.28, 17.31], [3.57, 5.96, 17.31], [2.54, 7.59, 18.13], [-0.15, 9.88, 18.58], [1.54, 9.87, 33.49], [4.14, 0.2, 33.62], [2.49, 4.09, 32.81], [0.29, 2.27, 32.56], [4.01, 8.02, 32.38], [0.24, 5.4, 31.94], [1.46, 7.74, 32.06], [2.76, 1.33, 31.66], [0.27, 10.07, 31.01], [3.92, 3.57, 30.83], [2.86, 6.05, 30.68], [1.41, 3.44, 30.23], [2.99, 9.05, 29.95], [0.11, 7.18, 29.73], [1.69, 1.01, 29.15], [4.21, 1.68, 29.07], [4.19, 4.65, 28.49], [1.68, 5.32, 28.42], [0.1, 9.32, 27.94], [3.02, 7.41, 27.7], [1.46, 2.91, 27.34], [2.87, 0.28, 26.92], [3.97, 2.78, 26.68], [0.25, 6.37, 26.58], [2.79, 5.03, 25.91], [1.44, 8.62, 25.82], [0.33, 0.96, 25.58], [4.01, 8.5, 25.15], [0.48, 3.99, 24.79], [2.64, 2.07, 24.55], [4.25, 6.11, 24.04], [1.67, 6.8, 23.98], [1.68, 9.65, 23.4], [4.24, 0.18, 23.35], [2.62, 4.32, 22.94], [0.38, 2.38, 22.58], [4.07, 7.91, 22.17], [0.37, 5.41, 21.68], [1.54, 7.76, 21.51], [2.74, 1.36, 21.61], [0.25, 10.08, 20.95], [3.84, 3.69, 20.84], [2.8, 5.94, 19.76], [1.37, 3.48, 19.78], [3.05, 9.08, 19.73], [0.21, 7.54, 19.32], [1.73, 0.95, 19.16], [4.23, 1.75, 19.34]], "largest_force_eV_per_A": 0.137}, "notes_on_the_results": {"warnings": ["Relaxation hadn't settled in the joined cell (0.14 eV/Å)."]}, "run_times": ["structure search with the learned potential PET-MAD and D3 (120 atoms): 365 s on 16 vCPUs (Intel Xeon).", "r²SCAN+rVV10 relaxation of a slab in our DFT code, 9 runs (48 to 120 atoms): 81 to 5,328 s each on 16 vCPUs (AMD EPYC, Intel Xeon).", "r²SCAN+rVV10 single point of a slab in our DFT code, 3 runs (120 atoms): 992 to 2,124 s each on 60 vCPUs (Intel Xeon).", "r²SCAN+rVV10 single point of a slab in our DFT code, 4 runs (48 to 72 atoms): 66 to 149 s each on 16 vCPUs (AMD EPYC, Intel Xeon)."]}